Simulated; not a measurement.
{"formula": "La3BiO6", "space_group": "R-3", "property": "Raman spectrum", "method": {"name": "harmonic modes at Γ, from force constants, Born charges and Raman tensors by perturbation theory in r²SCAN, with Placzek's formula for a powder's areas at 532 nm and 300 K, off resonance", "program": "The DFT code, with our own scripts for the modes, their symmetries and their areas", "known_error": "In our tests on 40 insulators, half of 110 measured Raman lines were met within 1.4%, and nine in ten within 7%; the line of largest area was the one that is measured strongest in 8 of 10 crystals (whose spectra we took from memory), and no efficiency was set against a measured one."}, "notes": ["Strongest means of largest area. Widths aren't calculated, and a narrow line may stand taller.", "Only a few kinds of bond are examined in naming a mode's motion, so it may also stretch others.", "Wavevectors q are in the reciprocal axes of the conventional cell.", "The vibrations are calculated without spin–orbit coupling, which can shift them with such heavy atoms.", "The remaining notes are on the crystal's structure and ground state.", "With spin–orbit coupling a gap in r²SCAN is usually too narrow, so it needn't be nearer the real one than the gap without."], "caution": "Some of these results are doubtful; see the notes after them.", "values": {"lines_allowed_by_symmetry": 18, "strongest_line_cm-1": 292, "strongest_line_percent_of_area": 17, "strongest_line_efficiency_1e-9_per_cm_per_sr": 190, "total_efficiency_1e-9_per_cm_per_sr": 1100, "lines": [{"frequency_cm-1": 103, "symmetry": "Ag", "area_percent_of_strongest": 12, "kinetic_energy_and_motion": "La 97%"}, {"frequency_cm-1": 116, "symmetry": "Eg", "area_percent_of_strongest": 18, "kinetic_energy_and_motion": "La 98%"}, {"frequency_cm-1": 126, "symmetry": "Ag", "area_percent_of_strongest": 26, "kinetic_energy_and_motion": "La 99%"}, {"frequency_cm-1": 142, "symmetry": "Eg", "area_percent_of_strongest": 29, "kinetic_energy_and_motion": "La 95%"}, {"frequency_cm-1": 181, "symmetry": "Ag", "area_percent_of_strongest": "<1", "kinetic_energy_and_motion": "La 96%"}, {"frequency_cm-1": 197, "symmetry": "Eg", "area_percent_of_strongest": 19, "kinetic_energy_and_motion": "La 89%"}, {"frequency_cm-1": 225, "symmetry": "Eg", "area_percent_of_strongest": 81, "kinetic_energy_and_motion": "O 88%"}, {"frequency_cm-1": 240, "symmetry": "Ag", "area_percent_of_strongest": 11, "kinetic_energy_and_motion": "O 99%; stretches La–O"}, {"frequency_cm-1": 281, "symmetry": "Eg", "area_percent_of_strongest": 32, "kinetic_energy_and_motion": "O 97%; stretches La–O"}, {"frequency_cm-1": 291, "symmetry": "Ag", "area_percent_of_strongest": 65, "kinetic_energy_and_motion": "O 98%; stretches La–O"}, {"frequency_cm-1": 292, "symmetry": "Eg", "area_percent_of_strongest": 100, "kinetic_energy_and_motion": "O 99%; stretches La–O"}, {"frequency_cm-1": 296, "symmetry": "Ag", "area_percent_of_strongest": 14, "kinetic_energy_and_motion": "O 98%; stretches La–O"}, {"frequency_cm-1": 316, "symmetry": "Ag", "area_percent_of_strongest": 41, "kinetic_energy_and_motion": "O 100%; stretches La–O"}, {"frequency_cm-1": 343, "symmetry": "Eg", "area_percent_of_strongest": 96, "kinetic_energy_and_motion": "O 99%; stretches La–O"}, {"frequency_cm-1": 389, "symmetry": "Eg", "area_percent_of_strongest": 35, "kinetic_energy_and_motion": "O 100%; stretches La–O and Bi–O"}, {"frequency_cm-1": 481, "symmetry": "Ag", "area_percent_of_strongest": 8, "kinetic_energy_and_motion": "O 98%; stretches Bi–O and La–O"}, {"frequency_cm-1": 494, "symmetry": "Eg", "area_percent_of_strongest": 5, "kinetic_energy_and_motion": "O 99%; stretches La–O"}, {"frequency_cm-1": 513, "symmetry": "Ag", "area_percent_of_strongest": 7, "kinetic_energy_and_motion": "O 99%; stretches Bi–O and La–O"}], "optical_modes_by_where_symmetry_allows_them": {"Raman": "9Ag + 9Eg", "infrared": "10Au + 10Eu"}, "mean_electronic_permittivity": 4.5}, "structure": {"cell": {"a": 10.253, "c": 11.95}, "sites": [["La", "18f", 0.0389, 0.2656, 0.2087], ["Bi", "3a", 0, 0, 0], ["Bi", "3b", 0, 0, 0.5], ["O", "18f", 0.028, 0.1879, 0.8713], ["O", "18f", 0.0287, 0.2192, 0.4045]], "relaxed_in": "r²SCAN", "starting_structure": "a calculated one from the Alexandria database"}, "ground_state": {"method": "r²SCAN", "program": "dft", "energy_above_hull_meV_per_atom": 56, "magnetic_order": "none"}, "notes_on_the_results": {"notes": ["The line at 343 cm⁻¹ is 96% as strong as the strongest, so a small error could make them change places.", "A spectrum might not resolve the strongest and the line at 291.4 cm⁻¹. As one line, they would have an efficiency of 314 × 10⁻⁹ per cm and steradian, but only vibrations that symmetry makes equal count as one line here.", "For the three strongest lines, the sites with at least 15% of the kinetic energy are: O2 (82%) and O1 (16%) in the Eg line at 292 cm⁻¹; O1 (54%) and O2 (45%) in the Eg line at 343 cm⁻¹; O1 (80%) in the Eg line at 225 cm⁻¹. An element's sites are numbered in the structure's order.", "The lowest frequency is too near zero to tell whether the crystal would distort, since for such a vibration a real one under 20 cm⁻¹ can't be told from an imaginary one.", "The polar mode at 19 cm⁻¹ is so soft that a small error in the forces would move it far.", "Its harmonic spectrum, by frozen waves, has a mode of 35i cm⁻¹ at q = (0, 1/2, 1), so the crystal may distort at 0 K, and all of this is for the undistorted structure.", "The remaining notes are on the crystal's structure and ground state.", "Without spin–orbit coupling, a wide gap in r²SCAN of an oxide of Bi is typically within about 10% of the measured edge of absorption."]}, "run_times": {"this_property": ["r²SCAN DFPT Γ-point phonons, permittivity and Born charges with their ground state (20 atoms, 32 k-points, further k-points of its own for the field's response): 5.0 min on 4 vCPUs (Intel Xeon Platinum 8488C).", "r²SCAN DFPT Γ-point phonons with their ground state (20 atoms, 108 k-points): 5 s on one H100 GPU.", "r²SCAN DFPT Raman tensors and χ⁽²⁾ with their ground state (20 atoms, 3×3×3 k-mesh, further k-points of its own for the field's response): 37 s on 16 vCPUs (AMD EPYC).", "Together these used 30 vCPU-minutes and 5 s of an H100."]}}